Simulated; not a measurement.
{"formula": "La2ZnSn2", "space_group": "C2/m", "property": "plasma frequency and Fermi velocity", "method": {"name": "r²SCAN", "program": "The DFT code and BoltzTraP2 26.3.1", "known_error": "In our tests on 28 metals, its plasma frequencies missed the measured ones by 13% in the median and were mostly too high, most of all in the magnets Fe and FeSn, at 1.7 and 2.6 times the measured."}, "notes": ["BoltzTraP2 interpolated the bands from 4424 irreducible k-points. The sums over the Fermi surface are at 300 K, without spin–orbit coupling. The plasma frequency is Drude's, unscreened. All electrons are taken to have one mean free path λ, which isn't calculated. Correlations that make electrons heavier are left out."], "structure": {"cell": {"a": 12.041, "b": 4.692, "c": 11.76, "beta": 120.63}, "sites": [["La", "4i", 0.0613, 0, 0.3535], ["La", "4i", 0.1895, 0, 0.0759], ["Zn", "4i", 0.2238, 0, 0.7255], ["Sn", "4i", 0.3625, 0, 0.4153], ["Sn", "4i", 0.4896, 0, 0.8703]], "relaxed_in": "r²SCAN", "starting_structure": "a calculated one from the Alexandria database"}, "values": {"plasma_frequency_eV": 1.54, "rms_fermi_velocity_1e5_m_per_s": 3.78, "resistivity_times_mean_free_path_1e-16_ohm_m2": 82.3, "lowest_plasma_frequency_eV": 1.34, "highest_plasma_frequency_eV": 1.67, "resistivity_times_mean_free_path_along_best_axis_1e-16_ohm_m2": 71.6, "resistivity_times_mean_free_path_along_worst_axis_1e-16_ohm_m2": 109}, "ground_state": {"method": "r²SCAN", "program": "dft", "energy_above_hull_meV_per_atom": 55, "magnetic_order": "none"}, "notes_on_the_results": {"notes": ["The plasma frequency is 1.67 eV at 5° from the normal to the ab plane, 1.59 along b and 1.34 at 5° from a, with a root mean square of 1.54. On their own k-mesh, these sums have 0.18 states per eV and atom at the Fermi level.", "The resistivity times λ is 71.6 × 10⁻¹⁶ Ω m² at 13° from the normal to the ab plane, 75.1 along b and 109 at 13° from a, with a harmonic mean of 82.3."]}, "run_times": {"this_property": ["r²SCAN single point with band energies, 10 runs (10 atoms, 160 k-points): from 13 s (bands at 224 k-points) to 86 s (bands at 2,212 k-points) on 16 vCPUs, summing to 6.6 min.", "BoltzTraP2, band interpolation and Boltzmann transport, 4 runs (10 atoms, 5 bands): from 2 s (85 irreducible k-points) to 9 s (1,564 irreducible k-points) on 4 vCPUs (AMD EPYC), summing to 17 s.", "BoltzTraP2, band interpolation and Boltzmann transport (10 atoms, 5 bands, 4,424 irreducible k-points): 38 s on 32 vCPUs (AMD EPYC).", "Together these used 2.1 vCPU-hours."]}}